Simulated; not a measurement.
{"formula": "C8H10FeN4O6S2", "space_group": "P-1", "property": "orbital make-up of the electronic states", "method": {"name": "r²SCAN+rVV10, with Löwdin's projections of the states", "program": "our DFT code", "known_error": "In our tests on 61 crystals, our DFT code and VASP agreed within 0.05 eV on a centre and 1 point on a share nine times in ten, but another choice of orbitals often changes a share by 10 to 60% of itself, and typically moves a centre by 0.1 eV, or by 0.3 for an early metal's d and 0.7 for a metal's p."}, "notes": ["Our DFT code projects the states on free atoms' orbitals, made orthogonal by Löwdin's method, and our own script averages over energy, so counts and shares are approximate.", "A shell's centre is the mean energy of the middle 80% of its filled states, over all its element's atoms, and its marks are the means around their 10% and 90% points. Its count includes its share of the bonds, so a formally empty shell has one too.", "Energies are from the valence-band top, and states are counted down to −12 eV. A shell may have gaps between its marks, so its centre is a mean and needn't be a level. Weight in a distant band can pull a mark far out, and the centre too.", "The shares of the highest filled and the lowest empty state are means over any states that are degenerate with them. Those within 0.3 eV can differ, since a flatter band nearby can outweigh that state.", "The rest of the states lies in shells that aren't named, such as most elements' outer s, or in no orbital, as between the atoms. Most metals' empty p shells aren't projected on, so their neighbours' counts and shares take in part of that weight.", "The remaining notes are on the crystal's structure and ground state.", "Without a U, the gap in r²SCAN+rVV10 of a compound with moments on an open d shell can be several times too narrow.", "r²SCAN+rVV10 can choose the wrong magnetic order, or give one to a crystal that really has none."], "caution": "Some of these results are doubtful; see the notes after them.", "values": {"filled_shells": {"Fe 3d": {"electrons_per_atom": 6.2, "centre_eV": -2.93, "lower_mark_eV": -5.9, "upper_mark_eV": -0.2}, "C 2p": {"electrons_per_atom": 2.0, "centre_eV": -7.2, "lower_mark_eV": -10.8, "upper_mark_eV": -2.6}, "O 2p": {"electrons_per_atom": 4.8, "centre_eV": -5.96, "lower_mark_eV": -9.8, "upper_mark_eV": -3.1}, "N 2p": {"electrons_per_atom": 3.0, "centre_eV": -7.2, "lower_mark_eV": -11.2, "upper_mark_eV": -3.2}, "H 1s": {"electrons_per_atom": 0.4, "centre_eV": -9.07, "lower_mark_eV": -11.3, "upper_mark_eV": -6.5}, "S 3p": {"electrons_per_atom": 4.4, "centre_eV": -3.24, "lower_mark_eV": -6.8, "upper_mark_eV": -1.6}}, "shares_within_0.3_eV_of_the_valence_band_top_percent": {"Fe 3d": 93, "O 2p": 2, "C 2p": 1, "S 3p": 1, "N 2p": 1, "the rest": 2}, "shares_within_0.3_eV_of_the_conduction_band_bottom_percent": {"Fe 3d": 78, "C 2p": 12, "N 2p": 4, "O 2p": 2, "S 3p": 1, "H 1s": 1, "the rest": 3}, "shares_of_the_highest_filled_state_percent": {"Fe 3d": 93, "O 2p": 2, "S 3p": 1, "C 2p": 1, "the rest": 2}, "shares_of_the_lowest_empty_state_percent": {"Fe 3d": 64, "C 2p": 22, "N 2p": 7, "S 3p": 1, "O 2p": 1, "H 1s": 1, "the rest": 4}, "other_spins_edge_below_the_valence_band_top_eV": 1.15, "other_spins_edge_above_the_conduction_band_bottom_eV": 0.46, "top_and_bottom_have_opposite_spins": false}, "structure": {"cell": {"a": 6.852, "b": 6.97, "c": 7.223, "alpha": 90.99, "beta": 103.71, "gamma": 114.4}, "sites": [["Fe", "1a", 0, 0, 0], ["C", "2i", 0.1065, 0.7983, 0.651], ["C", "2i", 0.1811, 0.6512, 0.7272], ["C", "2i", 0.2654, 0.8007, 0.3845], ["C", "2i", 0.3113, 0.5915, 0.6394], ["O", "2i", 0.0015, 0.1223, 0.2788], ["O", "2i", 0.2414, 0.291, 0.9895], ["O", "2i", 0.4011, 0.4692, 0.7033], ["N", "2i", 0.1507, 0.864, 0.4793], ["N", "2i", 0.3488, 0.6699, 0.4702], ["H", "2i", 0.0914, 0.9684, 0.4143], ["H", "2i", 0.1491, 0.5932, 0.8594], ["H", "2i", 0.2988, 0.3416, 0.8771], ["H", "2i", 0.3606, 0.3705, 0.105], ["H", "2i", 0.442, 0.6208, 0.4046], ["S", "2i", 0.3055, 0.8812, 0.1722]], "relaxed_in": "r²SCAN+rVV10", "starting_structure": "a measured one from the Crystallography Open Database"}, "ground_state": {"method": "r²SCAN+rVV10", "program": "our DFT code", "energy_above_hull_meV_per_atom": 129, "magnetic_order": "ferromagnetic", "kind_of_order_is_decided_in_this_method": false}, "notes_on_the_results": {"notes": ["What a shell has below the lowest energy that is counted, as in the 2s bands of N, O and F, is left out, so its count can be short. That limit may run through a band here, so the marks and centres of C 2p, N 2p and H 1s may depend on it.", "The remaining notes are on the crystal's structure and ground state.", "The magnetic order is undecided, since the lowest states are too close to rank with confidence."]}, "run_times": {"this_property": ["Our DFT code, r²SCAN+rVV10 single point with density of states (31 atoms, 4×4×4 k-mesh, 648-point k-mesh for the density of states, spin-polarised): 2.4 min on 16 vCPUs (AMD EPYC)."]}}